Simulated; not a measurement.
{"formula": "Cu4W3MoO16", "space_group": "P1", "property": "Bader charges", "method": {"name": "r²SCAN+U (U = 3 eV on Cu, 3 eV on W and 2.7 eV on Mo), with Bader's analysis of the density", "program": "our DFT code", "known_error": "In our tests on over 100 crystals, our DFT code's and VASP's mean charges of an element differed by 0.01 e in the median, and by about 0.3 e at most, in perchlorates, where our DFT code's match a calculation with all the electrons."}, "notes": ["Sites are numbered by element in the order of the structure's list, and are given only where an element's atoms differ by 0.05 e or more.", "A Bader charge is not an oxidation state: in a salt it's usually smaller, and in an alloy it also counts how the atoms share the space.", "Our own script averages the atoms' charges, and gives any maximum of the density on a bond between two like atoms of a non-metal or metalloid to those atoms.", "The values leave out spin–orbit coupling.", "The remaining notes are on the crystal's structure and ground state.", "In our tests on ten oxides and oxychlorides of divalent Cu, the gap in r²SCAN with a U missed measured ones by 0.4 eV on average, and was from 1.0 too narrow to 0.4 too wide.", "r²SCAN+U can choose the wrong magnetic order, or give one to a crystal that really has none."], "structure": {"cell": {"a": 4.876, "b": 7.016, "c": 8.02, "alpha": 102.4, "beta": 92.92, "gamma": 90.35}, "sites": [["Cu", "1a", 0, 0, 0], ["Cu", "1a", 0.0037, 0.4989, 0.4954], ["Cu", "1a", 0.4937, 0.8363, 0.1496], ["Cu", "1a", 0.4946, 0.3366, 0.6469], ["W", "1a", -0.0072, 0.9928, 0.4766], ["W", "1a", 0.5022, 0.8428, 0.6721], ["W", "1a", 0.5031, 0.3438, 0.1739], ["Mo", "1a", -0.0077, 0.4932, 0.974], ["O", "1a", 0.1507, 0.2402, 0.5163], ["O", "1a", 0.1489, 0.7392, 0.0175], ["O", "1a", 0.1947, 0.9812, 0.7275], ["O", "1a", 0.196, 0.4803, 0.2302], ["O", "1a", 0.2949, 0.3549, 0.9222], ["O", "1a", 0.3008, 0.8546, 0.422], ["O", "1a", 0.344, 0.0952, 0.132], ["O", "1a", 0.3439, 0.5952, 0.6324], ["O", "1a", 0.6755, 0.3658, 0.3776], ["O", "1a", 0.6738, 0.5835, 0.1211], ["O", "1a", 0.6752, 0.8669, 0.8754], ["O", "1a", 0.6771, 0.085, 0.6215], ["O", "1a", 0.8164, 0.251, 0.0278], ["O", "1a", 0.8181, 0.751, 0.5276], ["O", "1a", 0.8177, 0.4689, 0.7739], ["O", "1a", 0.8203, 0.9678, 0.2732]], "relaxed_in": "r²SCAN+U (U = 3 eV on Cu, 3 eV on W and 2.7 eV on Mo)", "starting_structure": "a calculated one from the Materials Project"}, "values": {"mean_charges_e": {"Cu": 1.33, "W": 3.17, "Mo": 2.88, "O": -1.11}, "charges_of_unlike_sites_e": {"O1": -1.12, "O2": -1.07, "O3": -1.11, "O4": -1.1, "O5": -1.03, "O6": -1.11, "O7": -1.13, "O8": -1.12, "O9": -1.07, "O10": -1.16, "O11": -1.06, "O12": -1.19, "O13": -1.17, "O14": -1.19, "O15": -0.99, "O16": -1.06}, "mean_basin_volumes_Å3": {"Cu": 9.2, "W": 8.9, "Mo": 8.8, "O": 12.2}}, "ground_state": {"method": "r²SCAN+U", "program": "our DFT code", "energy_above_hull_meV_per_atom": 0, "magnetic_order": "antiferromagnetic"}, "run_times": {"this_property": ["Our DFT code, r²SCAN+U single point with Bader charges (48 atoms, 80 k-points, spin-polarised): 3.5 min on 16 vCPUs (AMD EPYC)."]}}